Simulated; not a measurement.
{"subject": "A step of wet etching: the Ta–O bond of TaO(OH)₂–OTaO(OH)₂, attacked in water by two HF, with 3 further water molecules", "context": "The cluster is a free molecule that stands for one site of Ta₂O₅, with no lattice to hold it. A metal starts with at most four neighbours here, fewer than it has in many solids, and so may react far more easily than its film. Its levels include its uptake of water, which is taken to be fast, so they aren't like for like with a nonmetal's. It can take up only the case's own few waters, which it shares with any second metal, so it may still have too few. The etchant is met in concentrated HF. Clusters and etchants are crossed systematically, so this needn't be a workable etch, and one step's rate isn't a film's etch rate.", "cluster_smiles": "[O]=[Ta]([OH])([OH])[O:2][Ta:1](=[O])([OH])[OH]", "etchant_smiles": "[FH:3].F", "numbered_atoms": "1 is the centre, 2 leaves it, and 3 or an atom like it attacks. Protons on N, O, S and halogens are free to move, so the names are of the starting forms.", "total_charge": 0, "method": {"search": "A learned potential (OrbMol-v2), with a correction for the solvent that we fitted to DFT, searched at random for the complexes, intermediates and saddles, with protons passing directly or by way of the other molecules. It kept only paths on which the named etchant breaks the named bond, though a water may bind the centre too, and which leave the cluster's other bonds whole. So an attack by another of the molecules, on another bond or on a capping group may be faster. It also left out structures with a further bridge to a metal, which can be much lower. Most of that search ran on a quicker network that we taught to copy the potential, which then refined the lowest. A second search tried more of the waters on each metal, and other ways of sharing them and their protons, at the minima and saddles of the likelier paths, and a third did so again at those that then seemed to decide the barrier. DFT converged those that seemed clearly lower, and ωB97M-V chose among them. B3LYP-D4 binds each of a metal's ligands about 10 kJ/mol more weakly than ωB97M-V. That, and its liking for H₃O⁺, were then allowed for in choosing those forms, the paths and the side wells. All structures are closed shells, so no path by way of radicals, or of the solid's own electrons and holes, was searched.", "structures_and_vibrations": "B3LYP-D4 in PySCF, in a C-PCM continuum of water with SMD's radii (but at least 2 Å for metals), then converged the lowest candidates, followed each saddle downhill to both its ends by relaxations in short steps, and gave the vibrations, by differences of its forces. Its basis is def2-SVP on H to F, and def2-TZVP on heavier atoms without the main groups' f functions, with diffuse functions on N, chalcogens and halogens. Every structure, vibration and energy here is from DFT or beyond. ", "energies": "Final energies are single points by PySCF, in the def2-TZVPD basis with density fitting, in SMD's continuum of water at 25 °C, with SMD18's radii for Br and I and at least 2 Å for each metal. Elements past Kr have def2's scalar-relativistic core potentials, and there is no other relativity, no spin–orbit coupling and no counterpoise correction. The second continuum is C-PCM, with 1.2 times the van der Waals radii (1.32 Å for H, and at least 2.4 Å for metals) and no surface tensions. The values in a vacuum are on the same structures. There most ions with two or more negative charges don't bind their last electrons, which only the basis holds in. CCSD(T) is a composite estimate of its basis limit in a vacuum, with ωB97M-V's solvation energy added: Hartree–Fock in quadruple zeta, MP2's correlation extrapolated from triple and quadruple zeta (both by PySCF), and Psi4's DLPNO-CCSD(T) less its local MP2 in triple zeta, with its normal cut-offs, but for a tight one on pairs and looser ones on triples. The bases are jun-cc-pV(n+d)Z for H, B to F and Al to Cl, cc-pwCVnZ for the d block, and aug-cc-pwCVnZ less its highest diffuse shell for the heavier p block, with core potentials from Cu on. The d block's outer cores and the heavier p block's d shells are correlated, and other cores are frozen. On 14 small reactions of ours, the local approximation was 0.014 eV (0.6% of their mean size) from canonical CCSD(T) on average, and at most 0.04 eV (3%), and bound every complex a little too weakly.", "charges_and_bond_orders": "Charges, Wiberg's bond orders (both in intrinsic atomic orbitals) and frontier levels are ωB97M-V's in SMD. Atoms are numbered by their lines in that point's own structure, and angles are in degrees.", "free_energies": "A free energy adds to each method's energy the zero-point and thermal terms of a rigid rotor and harmonic oscillator, with Grimme's free-rotor entropy for soft modes, at 1 mol/L. Each state is the lowest arrangement that was found for it, with no symmetry number or entropy of conformers, so values are for one bond. Changes of conformer and of hydrogen bonds, the moves of protons away from an intermediate's centre or within the reactants' and products' complexes, and a metal's uptake of water are all taken to be fast.", "barriers_and_rates": "The barrier is the largest rise in free energy along the path, from the separate reactants, their complex, or any intermediate that is reached before that rise's top. B3LYP-D4, with estimated thermal terms, judges which minima off the path are so reached. But where such a minimum seemed deep enough to raise the barrier, and its way in lay within about 30 kJ/mol of that top, ωB97M-V at 25 °C settles it for all methods. Every method's barrier is along the path that is lowest by ωB97M-V, which needn't be its own lowest. Rates are Eyring's, with no tunnelling or recrossing. The continuum is that of pure water at 25 °C at every temperature, which is a rough stand-in for a hot or concentrated bath, and its own entropy is counted in the energy. Bringing molecules together costs a gas's entropy here, so a barrier from the separate reactants probably grows too fast with temperature, by roughly 15 kJ/mol in 100 K, and these rates give no reliable activation energy."}, "known_errors": "These calculations missed their check against measurements, in every method. On 31 measured rates of molecules in water, ωB97M-V's barriers are 13 kJ/mol (17%) off on average, which is over a hundredfold in rate. It orders 49 of 53 clearly different pairs of molecules' rates rightly, but its differences are about as far off as the measured ones are large. Against 19 etch rates of Si, Ge and their compounds, each taken as one site's barrier, it's 27 kJ/mol (30%) off, and orders only 16 of 21 clear pairs rightly, so it doesn't predict selectivities. Its 22 activation energies are 30 kJ/mol (51%) too low on average. No molecule tested an oxidation, fluoride's attack on Si, or any bond of Si or Ge but Si–O, and nothing tested HfO₂, ZrO₂, a low-k film or any III–V compound but AlN. For metals, ωB97M-V's barriers are 15 kJ/mol (29%) too low on average for eight exchanges on dissolved Al and Ga. Against nine etch rates of metals' oxides they are 44 (54%) too low, and order only 8 of 14 clear pairs rightly. In our own tests, three new searches in place of the one, with an earlier and less thorough way of following them up, moved 102 barriers by 4 kJ/mol (6%) on average, 13 of them by over 10, and by at most 26. Converging and vibrating the structures again in a triple-zeta basis on every atom moved 21 smaller cases' barriers by 1.2 kJ/mol (1.4%) on average, and by at most 4. The forces leave out the grid's response. Adding it, on a finer grid, moved 34 structures' free energies by 0.3 kJ/mol on average (0.4% of a typical barrier), and by at most 3.", "separate_reactants": {"about": "The zero of every level is the cluster alone at 1 mol/L, and the etchant together with its waters at 1 mol/L, each in the continuum. That leaves out the coming together of HF and HF from a dilute bath, whose free energy is +4 kJ/mol by ωB97M-V at 1 mol/L, from three waters round each. Its metal has taken up no more water there, so the other levels include any that it then binds.", "cluster": {"centre": "Ta6", "centre's_charge": 2.02, "centre's_neighbours": [{"atoms": "Ta6–O5", "group": "O(Ta), which leaves", "length_ang": 1.925, "bond_order": 0.86, "charge": -0.82, "hydrogen_bonds_accepted": 0}, {"atoms": "Ta6–O7", "group": "O", "length_ang": 1.758, "bond_order": 1.72, "charge": -0.82, "hydrogen_bonds_accepted": 0, "angle_from_the_leaving_atom": 108}, {"atoms": "Ta6–O8", "group": "OH", "length_ang": 1.923, "bond_order": 0.92, "charge": -0.82, "hydrogen_bonds_accepted": 0, "angle_from_the_leaving_atom": 110}, {"atoms": "Ta6–O9", "group": "OH", "length_ang": 1.923, "bond_order": 0.91, "charge": -0.82, "hydrogen_bonds_accepted": 0, "angle_from_the_leaving_atom": 110}], "highest_filled_eV": -11.182, "lowest_empty_eV": 0.544}, "etchant_with_its_waters": {"molecules": "2 HF + 3 H₂O", "highest_filled_eV": -11.835}}, "mechanism": "binding first: the metal takes a new group, beside its waters or in place of one, and the bond breaks afterwards", "lowest_path_found": [{"point": "the reactants' complex", "molecules": "Ta₂H₁₁O₁₀⁺ + HF₂⁻", "free_energy_at_25_C_kJ_per_mol": {"ωB97M-V": -84.7, "PBE0-D3(BJ)": -63.1, "r²SCAN-D4": -83.5, "LC-ωPBE-D3(BJ)": -84.2, "ωB97M-V in C-PCM": -123.7}, "energy_without_thermal_terms_by_ωB97M-V_kJ_per_mol": -154.8, "centre": "Ta6", "centre's_charge": 2.05, "centre's_neighbours": [{"atoms": "Ta6–O5", "group": "O(Ta), which leaves", "length_ang": 1.955, "bond_order": 0.79, "charge": -0.8, "hydrogen_bonds_accepted": 0}, {"atoms": "Ta6–O7", "group": "OH", "length_ang": 1.891, "bond_order": 1.02, "charge": -0.8, "hydrogen_bonds_accepted": 0, "angle_from_the_leaving_atom": 96}, {"atoms": "Ta6–O8", "group": "OH", "length_ang": 1.924, "bond_order": 0.94, "charge": -0.79, "hydrogen_bonds_accepted": 0, "angle_from_the_leaving_atom": 167}, {"atoms": "Ta6–O9", "group": "OH", "length_ang": 1.946, "bond_order": 0.86, "charge": -0.83, "hydrogen_bonds_accepted": 0, "angle_from_the_leaving_atom": 90}, {"atoms": "Ta6–O12", "group": "OH", "length_ang": 1.995, "bond_order": 0.72, "charge": -0.82, "hydrogen_bonds_accepted": 1, "angle_from_the_leaving_atom": 82}]}, {"point": "saddle 1", "what": "Between the two ends of its descents, Ta6–F10 forms and H20 moves from F10 to F11.", "unstable_mode_per_cm": "73i", "that_mode_mostly_changes": ["Ta6–F10"], "free_energy_at_25_C_kJ_per_mol": {"ωB97M-V": -73.2, "PBE0-D3(BJ)": -47.2, "r²SCAN-D4": -71.7, "LC-ωPBE-D3(BJ)": -67.6, "ωB97M-V in C-PCM": -101.7}, "energy_without_thermal_terms_by_ωB97M-V_kJ_per_mol": -155.0, "centre": "Ta6", "centre's_charge": 1.94, "centre's_neighbours": [{"atoms": "Ta6–O5", "group": "O(Ta), which leaves", "length_ang": 1.964, "bond_order": 0.74, "charge": -0.81, "hydrogen_bonds_accepted": 0}, {"atoms": "Ta6–O7", "group": "O", "length_ang": 1.759, "bond_order": 1.74, "charge": -0.78, "hydrogen_bonds_accepted": 0, "angle_from_the_leaving_atom": 112}, {"atoms": "Ta6–O8", "group": "OH", "length_ang": 1.952, "bond_order": 0.85, "charge": -0.84, "hydrogen_bonds_accepted": 0, "angle_from_the_leaving_atom": 140}, {"atoms": "Ta6–O9", "group": "OH₂", "length_ang": 2.249, "bond_order": 0.33, "charge": -0.7, "hydrogen_bonds_accepted": 0, "angle_from_the_leaving_atom": 78}, {"atoms": "Ta6–F10", "group": "F", "length_ang": 3.021, "bond_order": 0.05, "charge": -0.59, "hydrogen_bonds_accepted": 2, "angle_from_the_leaving_atom": 75}, {"atoms": "Ta6–O12", "group": "OH", "length_ang": 1.983, "bond_order": 0.75, "charge": -0.82, "hydrogen_bonds_accepted": 1, "angle_from_the_leaving_atom": 88}], "other_changing_bonds": [{"atoms": "F10–H20", "length_ang": 1.179, "bond_order": 0.38}, {"atoms": "F11–H20", "length_ang": 1.115, "bond_order": 0.44}]}, {"point": "intermediate 1", "what": "an intermediate with the bond whole, and a new group other than water on the metal", "molecules": "Ta₂H₁₂O₁₀F⁺ + F⁻", "free_energy_at_25_C_kJ_per_mol": {"ωB97M-V": -137.0, "PBE0-D3(BJ)": -106.0, "r²SCAN-D4": -132.6, "LC-ωPBE-D3(BJ)": -138.1, "ωB97M-V in C-PCM": -188.4}, "energy_without_thermal_terms_by_ωB97M-V_kJ_per_mol": -205.7, "centre": "Ta6", "centre's_charge": 2.03, "centre's_neighbours": [{"atoms": "Ta6–O5", "group": "O(Ta), which leaves", "length_ang": 1.956, "bond_order": 0.77, "charge": -0.79, "hydrogen_bonds_accepted": 0}, {"atoms": "Ta6–O7", "group": "OH₂", "length_ang": 2.311, "bond_order": 0.28, "charge": -0.72, "hydrogen_bonds_accepted": 0, "angle_from_the_leaving_atom": 78}, {"atoms": "Ta6–O8", "group": "OH", "length_ang": 1.927, "bond_order": 0.93, "charge": -0.8, "hydrogen_bonds_accepted": 0, "angle_from_the_leaving_atom": 163}, {"atoms": "Ta6–O9", "group": "OH", "length_ang": 2.005, "bond_order": 0.69, "charge": -0.83, "hydrogen_bonds_accepted": 1, "angle_from_the_leaving_atom": 87}, {"atoms": "Ta6–F10", "group": "F", "length_ang": 1.967, "bond_order": 0.63, "charge": -0.58, "hydrogen_bonds_accepted": 0, "angle_from_the_leaving_atom": 88}, {"atoms": "Ta6–O12", "group": "OH", "length_ang": 1.884, "bond_order": 1.07, "charge": -0.79, "hydrogen_bonds_accepted": 0, "angle_from_the_leaving_atom": 95}]}, {"point": "saddle 2", "what": "Between the two ends of its descents, Ta6–F11 forms and H26 moves from F11 to O1.", "unstable_mode_per_cm": "84i", "that_mode_mostly_changes": ["Ta6–F11"], "free_energy_at_25_C_kJ_per_mol": {"ωB97M-V": -104.5, "PBE0-D3(BJ)": -80.8, "r²SCAN-D4": -101.7, "LC-ωPBE-D3(BJ)": -105.1, "ωB97M-V in C-PCM": -153.2}, "energy_without_thermal_terms_by_ωB97M-V_kJ_per_mol": -167.0, "centre": "Ta6", "centre's_charge": 2.08, "centre's_neighbours": [{"atoms": "Ta6–O5", "group": "O(Ta), which leaves", "length_ang": 1.907, "bond_order": 0.94, "charge": -0.79, "hydrogen_bonds_accepted": 0}, {"atoms": "Ta6–O7", "group": "OH", "length_ang": 1.935, "bond_order": 0.89, "charge": -0.82, "hydrogen_bonds_accepted": 0, "angle_from_the_leaving_atom": 93}, {"atoms": "Ta6–O8", "group": "OH", "length_ang": 1.981, "bond_order": 0.75, "charge": -0.81, "hydrogen_bonds_accepted": 1, "angle_from_the_leaving_atom": 87}, {"atoms": "Ta6–O9", "group": "OH", "length_ang": 1.873, "bond_order": 1.08, "charge": -0.78, "hydrogen_bonds_accepted": 0, "angle_from_the_leaving_atom": 99}, {"atoms": "Ta6–F10", "group": "F", "length_ang": 1.971, "bond_order": 0.62, "charge": -0.58, "hydrogen_bonds_accepted": 0, "angle_from_the_leaving_atom": 163}, {"atoms": "Ta6–F11", "group": "FH", "length_ang": 3.364, "bond_order": 0, "charge": -0.6, "hydrogen_bonds_accepted": 0, "angle_from_the_leaving_atom": 69}], "other_changing_bonds": [{"atoms": "O1–H26", "length_ang": 1.391, "bond_order": 0.27}, {"atoms": "F11–H26", "length_ang": 1.02, "bond_order": 0.54}], "other_imaginary_modes_counted_as_real_per_cm": ["44i"]}, {"point": "intermediate 2", "what": "an intermediate with the bond whole, and a new group other than water on the metal", "molecules": "Ta₂H₁₀O₉F₂ + H₂O", "free_energy_at_25_C_kJ_per_mol": {"ωB97M-V": -176.0, "PBE0-D3(BJ)": -141.0, "r²SCAN-D4": -169.0, "LC-ωPBE-D3(BJ)": -174.8, "ωB97M-V in C-PCM": -228.9}, "energy_without_thermal_terms_by_ωB97M-V_kJ_per_mol": -251.6, "centre": "Ta6", "centre's_charge": 2.07, "centre's_neighbours": [{"atoms": "Ta6–O5", "group": "O(Ta), which leaves", "length_ang": 1.919, "bond_order": 0.89, "charge": -0.79, "hydrogen_bonds_accepted": 0}, {"atoms": "Ta6–O7", "group": "OH", "length_ang": 1.988, "bond_order": 0.74, "charge": -0.81, "hydrogen_bonds_accepted": 1, "angle_from_the_leaving_atom": 89}, {"atoms": "Ta6–O8", "group": "OH", "length_ang": 1.989, "bond_order": 0.76, "charge": -0.83, "hydrogen_bonds_accepted": 1, "angle_from_the_leaving_atom": 94}, {"atoms": "Ta6–O9", "group": "OH", "length_ang": 2.019, "bond_order": 0.68, "charge": -0.84, "hydrogen_bonds_accepted": 1, "angle_from_the_leaving_atom": 85}, {"atoms": "Ta6–F10", "group": "F", "length_ang": 1.966, "bond_order": 0.64, "charge": -0.58, "hydrogen_bonds_accepted": 0, "angle_from_the_leaving_atom": 98}, {"atoms": "Ta6–F11", "group": "F", "length_ang": 1.972, "bond_order": 0.62, "charge": -0.59, "hydrogen_bonds_accepted": 0, "angle_from_the_leaving_atom": 170}]}, {"point": "saddle 3", "what": "Between the two ends of its descents, H16 moves from O14 to O5 and H19 moves from O4 to O14.", "unstable_mode_per_cm": "714i", "that_mode_mostly_changes": ["O5–H16", "O14–H16"], "free_energy_at_25_C_kJ_per_mol": {"ωB97M-V": -111.8, "PBE0-D3(BJ)": -80.1, "r²SCAN-D4": -113.0, "LC-ωPBE-D3(BJ)": -113.3, "ωB97M-V in C-PCM": -155.8}, "energy_without_thermal_terms_by_ωB97M-V_kJ_per_mol": -185.4, "centre": "Ta6", "centre's_charge": 2.08, "centre's_neighbours": [{"atoms": "Ta6–O5", "group": "O(Ta), which leaves", "length_ang": 1.992, "bond_order": 0.71, "charge": -0.83, "hydrogen_bonds_accepted": 1}, {"atoms": "Ta6–O7", "group": "OH", "length_ang": 1.955, "bond_order": 0.86, "charge": -0.83, "hydrogen_bonds_accepted": 0, "angle_from_the_leaving_atom": 96}, {"atoms": "Ta6–O8", "group": "OH", "length_ang": 1.99, "bond_order": 0.75, "charge": -0.81, "hydrogen_bonds_accepted": 1, "angle_from_the_leaving_atom": 88}, {"atoms": "Ta6–O9", "group": "OH", "length_ang": 2.003, "bond_order": 0.71, "charge": -0.83, "hydrogen_bonds_accepted": 1, "angle_from_the_leaving_atom": 93}, {"atoms": "Ta6–F10", "group": "F", "length_ang": 1.97, "bond_order": 0.63, "charge": -0.58, "hydrogen_bonds_accepted": 0, "angle_from_the_leaving_atom": 172}, {"atoms": "Ta6–F11", "group": "F", "length_ang": 1.959, "bond_order": 0.65, "charge": -0.57, "hydrogen_bonds_accepted": 0, "angle_from_the_leaving_atom": 89}], "other_changing_bonds": [{"atoms": "O4–H19", "length_ang": 1.593, "bond_order": 0.16}, {"atoms": "O5–H16", "length_ang": 1.273, "bond_order": 0.35}, {"atoms": "O14–H16", "length_ang": 1.161, "bond_order": 0.47}]}, {"point": "intermediate 3", "what": "an intermediate with the bond whole, and a new group other than water on the metal", "molecules": "Ta₂H₁₀O₉F₂ + H₂O", "free_energy_at_25_C_kJ_per_mol": {"ωB97M-V": -155.0, "PBE0-D3(BJ)": -115.8, "r²SCAN-D4": -146.1, "LC-ωPBE-D3(BJ)": -152.2, "ωB97M-V in C-PCM": -201.2}, "energy_without_thermal_terms_by_ωB97M-V_kJ_per_mol": -233.6, "centre": "Ta6", "centre's_charge": 2.07, "centre's_neighbours": [{"atoms": "Ta6–O5", "group": "OH(Ta), which leaves", "length_ang": 2.128, "bond_order": 0.46, "charge": -0.81, "hydrogen_bonds_accepted": 0}, {"atoms": "Ta6–O7", "group": "OH", "length_ang": 1.972, "bond_order": 0.79, "charge": -0.81, "hydrogen_bonds_accepted": 1, "angle_from_the_leaving_atom": 93}, {"atoms": "Ta6–O8", "group": "OH", "length_ang": 1.912, "bond_order": 0.98, "charge": -0.79, "hydrogen_bonds_accepted": 0, "angle_from_the_leaving_atom": 85}, {"atoms": "Ta6–O9", "group": "OH", "length_ang": 1.922, "bond_order": 0.95, "charge": -0.79, "hydrogen_bonds_accepted": 0, "angle_from_the_leaving_atom": 171}, {"atoms": "Ta6–F10", "group": "F", "length_ang": 2.006, "bond_order": 0.54, "charge": -0.58, "hydrogen_bonds_accepted": 1, "angle_from_the_leaving_atom": 81}, {"atoms": "Ta6–F11", "group": "F", "length_ang": 1.966, "bond_order": 0.63, "charge": -0.58, "hydrogen_bonds_accepted": 0, "angle_from_the_leaving_atom": 83}]}, {"point": "held point 1", "what": "No lower saddle was found for this part, in which Ta6–O5 breaks. In its place this is the structure relaxed with O5–Ta6 held apart, from which DFT falls to the bonded side when it's let go.", "force_left_on_that_bond_eV_per_ang": 0.05, "free_energy_at_25_C_kJ_per_mol": {"ωB97M-V": -106.1, "PBE0-D3(BJ)": -79.7, "r²SCAN-D4": -100.6, "LC-ωPBE-D3(BJ)": -104.4, "ωB97M-V in C-PCM": -136.5}, "energy_without_thermal_terms_by_ωB97M-V_kJ_per_mol": -182.1, "centre": "Ta6", "centre's_charge": 2.04, "centre's_neighbours": [{"atoms": "Ta6–O5", "group": "OH(Ta), which leaves", "length_ang": 3.738, "bond_order": 0, "charge": -0.77, "hydrogen_bonds_accepted": 0}, {"atoms": "Ta6–O7", "group": "OH", "length_ang": 1.976, "bond_order": 0.77, "charge": -0.82, "hydrogen_bonds_accepted": 1, "angle_from_the_leaving_atom": 76}, {"atoms": "Ta6–O8", "group": "O", "length_ang": 1.754, "bond_order": 1.74, "charge": -0.79, "hydrogen_bonds_accepted": 0, "angle_from_the_leaving_atom": 177}, {"atoms": "Ta6–O9", "group": "OH", "length_ang": 2.005, "bond_order": 0.68, "charge": -0.84, "hydrogen_bonds_accepted": 1, "angle_from_the_leaving_atom": 70}, {"atoms": "Ta6–F10", "group": "F", "length_ang": 1.96, "bond_order": 0.63, "charge": -0.58, "hydrogen_bonds_accepted": 0, "angle_from_the_leaving_atom": 76}, {"atoms": "Ta6–F11", "group": "F", "length_ang": 2.001, "bond_order": 0.56, "charge": -0.58, "hydrogen_bonds_accepted": 1, "angle_from_the_leaving_atom": 77}]}, {"point": "the products' complex", "molecules": "TaH₈O₆⁺ + TaH₄O₄F₂⁻", "free_energy_at_25_C_kJ_per_mol": {"ωB97M-V": -144.0, "PBE0-D3(BJ)": -109.7, "r²SCAN-D4": -138.9, "LC-ωPBE-D3(BJ)": -144.3, "ωB97M-V in C-PCM": -196.3}, "energy_without_thermal_terms_by_ωB97M-V_kJ_per_mol": -217.3, "centre": "Ta6", "centre's_charge": 2.08, "centre's_neighbours": [{"atoms": "Ta6–O5", "group": "OH(Ta), which leaves", "length_ang": 6.292, "bond_order": 0, "charge": -0.8, "hydrogen_bonds_accepted": 0}, {"atoms": "Ta6–O7", "group": "OH", "length_ang": 1.973, "bond_order": 0.78, "charge": -0.81, "hydrogen_bonds_accepted": 1}, {"atoms": "Ta6–O8", "group": "OH", "length_ang": 2.002, "bond_order": 0.71, "charge": -0.81, "hydrogen_bonds_accepted": 1}, {"atoms": "Ta6–O9", "group": "OH", "length_ang": 1.999, "bond_order": 0.72, "charge": -0.81, "hydrogen_bonds_accepted": 1}, {"atoms": "Ta6–F10", "group": "F", "length_ang": 1.97, "bond_order": 0.62, "charge": -0.58, "hydrogen_bonds_accepted": 0}, {"atoms": "Ta6–F11", "group": "F", "length_ang": 1.972, "bond_order": 0.62, "charge": -0.58, "hydrogen_bonds_accepted": 0}, {"atoms": "Ta6–O12", "group": "OH", "length_ang": 1.941, "bond_order": 0.89, "charge": -0.82, "hydrogen_bonds_accepted": 0}]}], "barrier": {"at_25_C_kJ_per_mol": {"ωB97M-V": 69.9, "PBE0-D3(BJ)": 61.3, "r²SCAN-D4": 68.4, "LC-ωPBE-D3(BJ)": 70.4, "ωB97M-V in C-PCM": 92.3}, "range_over_the_methods_kJ_per_mol": 31.0, "that_range_as_percent_of_ωB97M-V's_barrier": 44, "by_ωB97M-V_it_runs": "from intermediate 2 to held point 1", "its_parts_by_ωB97M-V_kJ_per_mol": {"energy_in_a_vacuum": 124.5, "the_continuum": -55.0, "zero_point_energy": 1.2, "thermal_enthalpy": -1.2, "minus_T_times_entropy": 0.4}, "the_same_rise_by_the_structures'_B3LYP-D4_kJ_per_mol": 62.0}, "rates": [{"celsius": 25, "barrier_by_ωB97M-V_kJ_per_mol": 69.9, "log10_of_the_rate_per_second_with_1_mol_per_L_of_etchant_with_its_parts_together": {"ωB97M-V": 0.6, "PBE0-D3(BJ)": 2.1, "r²SCAN-D4": 0.8, "LC-ωPBE-D3(BJ)": 0.5, "ωB97M-V in C-PCM": -3.4}}, {"celsius": 80, "barrier_by_ωB97M-V_kJ_per_mol": 70.2, "log10_of_the_rate_per_second_with_1_mol_per_L_of_etchant_with_its_parts_together": {"ωB97M-V": 2.5, "PBE0-D3(BJ)": 3.6, "r²SCAN-D4": 2.7, "LC-ωPBE-D3(BJ)": 2.4, "ωB97M-V in C-PCM": -0.8}}], "net_reaction": {"about": "That bond's reaction with the neutral reagent, between separate molecules in the continuum with no explicit water, each at 1 mol/L but for water, which is pure. Against eight measured equilibria, ωB97M-V's net reactions are 28 kJ/mol (109%) too favourable for the four in which HF replaces a borate's OH, and 6 (47%) off on average for the rest. Against the NBS tables (Wagman et al., J. Phys. Chem. Ref. Data 11, Suppl. 2, 1982), ωB97M-V in SMD hydrates a lone HF 14 kJ/mol (43%) too weakly, and a water 4 kJ/mol (16%) too strongly, which by itself makes the side with HF too high.", "smiles": "F + [O]=[Ta]([OH])([OH])[O][Ta](=[O])([OH])[OH] >> [O]=[Ta]([OH])([OH])[F] + [O]=[Ta]([OH])([OH])[OH]", "free_energy_at_25_C_kJ_per_mol": {"ωB97M-V": -27.2, "PBE0-D3(BJ)": -24.6, "r²SCAN-D4": -29.8, "LC-ωPBE-D3(BJ)": -27.6, "CCSD(T)": -17.4, "ωB97M-V in C-PCM": -20.1}, "energy_without_thermal_terms_by_ωB97M-V_kJ_per_mol": -15.5}, "other_saddles_or_held_points": {"about": "These are the structures' own B3LYP-D4 energies, with no thermal terms, above the reactants' complex. None is on the paths above.", "list": [{"between": ["the products' complex", "an intermediate with the bond whole, and a new group other than water on the metal"], "is_a_saddle": true, "energy_kJ_per_mol": -25.7, "changing_bonds_ang": ["O–Ta 3.27"]}, {"between": ["intermediate 2", "an intermediate with the bond whole, and a new group other than water on the metal"], "is_a_saddle": true, "energy_kJ_per_mol": -17.1, "changing_bonds_ang": ["Ta–F 2.37", "O–H 1.71", "F–H 1.13", "O–H 1.23"]}, {"between": ["intermediate 1", "an intermediate with the bond whole, and a new group other than water on the metal"], "is_a_saddle": true, "energy_kJ_per_mol": -13.8, "changing_bonds_ang": ["Ta–F 3.19"]}, {"between": ["intermediate 3", "an intermediate with the bond whole, and a new group other than water on the metal"], "is_a_saddle": true, "energy_kJ_per_mol": -8.5, "changing_bonds_ang": ["O–H 1.28", "O–H 1.15", "O–H 1.02", "O–H 1.58"]}]}, "starts_in_the_search": 9212, "doubts": ["Some of these results are doubtful; see the notes after them."], "series": ["MO(OH)₂–OMO(OH)₂, in which what changes is the element M", "TaO(OH)₂–OTaO(OH)₂ with each etchant"], "structures_ang": {"the separate cluster": ["O -0.142 1.440 -2.378", "Ta -0.532 1.682 -0.681", "O -2.404 2.093 -0.513", "O 0.510 3.146 0.005", "O -0.118 0.062 0.274", "Ta 0.558 -1.716 0.570", "O 1.246 -2.305 -0.937", "O -0.866 -2.887 1.118", "O 1.922 -1.690 1.924", "H -3.028 2.115 -1.255", "H 1.171 3.635 -0.509", "H -1.169 -3.655 0.610", "H 2.852 -1.922 1.772"], "the reactants' complex": ["O -2.671 1.053 1.801", "Ta -0.851 0.533 1.387", "O -0.767 -1.029 2.472", "O 0.026 1.749 2.589", "O 0.674 0.196 0.273", "Ta 1.883 0.123 -1.261", "O 1.413 -1.632 -1.784", "O 3.034 0.479 -2.761", "O 3.406 0.228 -0.054", "F -0.575 -2.880 -0.724", "F -0.182 -3.475 1.489", "O 0.722 1.617 -1.894", "O -1.117 2.101 -0.162", "O -1.873 -0.719 -0.176", "H -0.559 -1.949 2.189", "H -1.999 2.299 -0.514", "H 3.384 1.178 -3.330", "H 3.248 0.116 0.896", "H -2.794 -0.957 0.019", "H -0.343 -3.247 0.491", "H 0.661 -2.151 -1.376", "H 0.934 2.069 -2.724", "H -0.473 2.016 -0.938", "H -0.430 2.318 3.229", "H -3.348 1.529 1.300", "H -1.404 -1.564 -0.439"], "saddle 1": ["O 2.873 -1.623 -0.582", "Ta 1.784 -0.330 0.334", "O 1.336 -1.316 1.915", "O 3.249 0.721 1.037", "O 0.169 -0.701 -0.602", "Ta -1.520 -0.209 -1.477", "O -1.692 -0.969 -3.054", "O -3.301 0.449 -1.029", "O -2.105 -2.074 -0.364", "F -1.859 0.645 1.401", "F -1.440 -1.479 2.152", "O -0.682 1.532 -1.927", "O 1.881 1.172 -1.321", "O 0.595 1.379 1.199", "H -3.046 -2.314 -0.409", "H 2.382 1.989 -1.165", "H -3.409 0.760 -0.114", "H -1.866 -2.049 0.597", "H 0.926 1.735 2.038", "H -1.666 -0.435 1.831", "H 0.389 -1.479 2.121", "H -0.926 1.991 -2.745", "H 0.967 1.434 -1.641", "H 3.500 1.654 0.999", "H 3.839 -1.669 -0.514", "H -0.377 1.185 1.320"], "intermediate 1": ["O -0.587 -3.178 -0.566", "Ta 0.013 -1.703 0.504", "O 0.356 -2.745 2.086", "O 1.847 -1.573 -0.172", "O -0.483 -0.247 -0.621", "Ta -0.304 1.564 -1.337", "O 1.771 0.659 -1.802", "O 0.412 3.155 -2.154", "O 0.529 2.068 0.415", "F -0.710 0.832 -3.117", "F -3.259 0.609 0.724", "O -2.060 2.089 -0.902", "O 0.558 -0.027 1.908", "O -1.940 -1.318 1.324", "H 0.430 -2.607 3.040", "H 1.365 -0.150 2.432", "H 1.248 3.500 -2.495", "H 1.216 2.748 0.464", "H -2.529 -0.462 1.068", "H 2.534 1.254 -1.724", "H 1.971 -0.135 -1.242", "H -2.602 1.517 -0.245", "H 0.635 0.860 1.426", "H 2.615 -1.966 0.267", "H -0.852 -3.123 -1.497", "H -2.175 -1.624 2.213"], "saddle 2": ["O 1.928 -1.622 0.571", "Ta 0.513 -0.495 1.531", "O 1.705 0.625 2.531", "O 0.368 -1.885 2.847", "O 0.519 0.539 -0.126", "Ta 0.128 0.985 -1.938", "O 1.856 1.803 -2.234", "O -0.763 -0.780 -2.063", "O -1.141 2.330 -1.636", "F -0.039 0.920 -3.901", "F 2.459 -1.435 -1.773", "O -0.852 -1.861 0.317", "O -1.188 0.370 2.066", "O -2.271 2.446 0.695", "H 2.059 1.481 2.244", "H -3.228 2.295 0.649", "H -0.953 -1.195 -2.918", "H -1.907 1.677 1.210", "H 2.360 1.751 -3.060", "H 0.158 -2.826 2.908", "H -1.767 -1.893 0.639", "H 2.157 -2.489 0.935", "H -0.901 -1.565 -0.641", "H -1.819 -0.056 2.665", "H -1.622 2.404 -0.739", "H 2.241 -1.523 -0.780"], "intermediate 2": ["O -1.444 1.080 -0.982", "Ta -1.644 -0.336 0.724", "O -3.494 -0.267 0.160", "O -1.423 -1.869 -0.889", "O 0.285 -0.399 0.523", "Ta 1.898 -0.292 -0.510", "O 1.080 1.196 -1.543", "O 2.770 1.020 0.705", "O 1.082 -1.778 -1.606", "F 2.927 -1.648 0.474", "F 3.356 -0.259 -1.837", "O -1.855 -1.753 2.002", "O -1.575 1.117 1.937", "O 0.771 2.379 2.152", "H -3.912 -0.068 -0.690", "H 1.107 2.493 3.053", "H 3.484 0.777 1.313", "H -2.063 -1.893 -1.617", "H 1.497 1.667 -2.279", "H 1.546 -2.273 -2.297", "H -0.493 -1.933 -1.283", "H -2.029 0.972 -1.748", "H -2.137 -2.659 1.805", "H -0.714 1.610 2.087", "H -0.505 1.219 -1.324", "H 1.485 1.897 1.669"], "saddle 3": ["O -1.396 0.564 -1.488", "Ta -1.665 -0.456 0.502", "O -3.482 -0.632 -0.122", "O -1.068 -2.126 -0.510", "O 0.389 -0.190 0.621", "Ta 1.745 1.241 0.333", "O 2.974 0.134 -0.709", "O 0.525 2.510 1.259", "O 0.918 1.804 -1.402", "F 3.019 2.744 0.297", "F 2.681 0.618 1.937", "O -1.824 1.320 1.208", "O -1.922 -1.376 2.171", "O 1.250 -2.436 0.388", "H -3.861 -0.372 -0.975", "H 0.959 -1.326 0.561", "H -1.919 -2.343 2.249", "H -1.764 -2.739 -0.790", "H 0.381 -2.646 -0.100", "H 1.383 1.637 -2.235", "H -1.033 1.917 1.316", "H -0.531 1.078 -1.550", "H 3.101 0.087 -1.666", "H 0.592 3.476 1.227", "H -1.422 -0.030 -2.255", "H 1.971 -2.459 -0.266"], "intermediate 3": ["O 1.833 0.534 -0.619", "Ta 0.341 0.437 -1.810", "O -1.339 -0.039 -2.650", "O 1.345 0.461 -3.446", "O -0.761 0.017 0.003", "Ta -0.599 0.756 1.992", "O 1.346 0.438 2.050", "O -0.374 2.460 1.154", "O -0.744 1.373 3.806", "F -0.725 -1.203 2.404", "F -2.562 0.668 1.915", "O 0.685 -2.847 0.697", "O -0.059 2.343 -1.612", "O 0.684 -1.764 -1.694", "H -2.154 -0.483 -2.381", "H 1.070 0.189 -4.334", "H 1.847 0.457 0.365", "H -1.528 1.539 4.351", "H 1.714 -0.370 2.439", "H 0.087 -2.308 -2.233", "H 0.192 -2.281 1.329", "H 0.698 -2.176 -0.771", "H -0.824 2.717 -2.077", "H 1.581 -2.912 1.061", "H -0.267 2.602 0.184", "H -1.489 -0.609 -0.125"], "held point 1": ["O -1.419 1.558 2.680", "Ta -0.604 0.058 1.758", "O -0.778 -1.221 3.193", "O -0.716 1.486 0.051", "O -0.442 -1.188 0.342", "Ta 2.438 -0.189 -1.821", "O 2.946 0.453 -0.023", "O 3.730 0.355 -2.876", "O 1.020 1.228 -1.867", "F 2.886 -2.010 -1.251", "F 1.233 -1.151 -3.097", "O -1.315 -1.452 -2.159", "O -2.810 -0.229 1.197", "O 1.219 0.524 2.001", "H -1.033 -0.984 4.098", "H -0.046 1.381 -0.703", "H -2.204 2.076 2.451", "H 0.582 1.420 -2.711", "H 3.661 1.097 0.091", "H 1.901 0.488 1.270", "H -0.453 -1.409 -2.626", "H -0.742 2.427 0.283", "H -3.490 0.001 1.852", "H -1.678 -2.326 -2.373", "H -3.067 -1.084 0.813", "H -0.818 -1.309 -0.573"], "the products' complex": ["O -3.087 2.238 -0.462", "Ta -2.285 0.584 0.133", "O -1.091 -1.087 0.947", "O -2.712 0.820 2.009", "O -3.724 -0.623 -0.296", "Ta 2.554 -0.590 -0.715", "O 1.337 0.203 -2.051", "O 1.864 0.614 0.728", "O 1.112 -1.853 -0.147", "F 3.859 0.735 -1.364", "F 3.892 -1.073 0.651", "O 3.310 -1.992 -1.826", "O -0.468 1.764 0.718", "O -1.238 0.268 -1.408", "H -1.005 -1.184 1.907", "H 0.440 1.312 0.709", "H 2.173 0.536 1.643", "H 1.026 -2.705 -0.600", "H -0.277 0.226 -1.668", "H -0.221 -1.396 0.519", "H 1.580 0.971 -2.589", "H 3.776 -2.808 -1.598", "H -0.531 2.238 1.562", "H -2.153 0.822 2.799", "H -3.659 2.778 0.105", "H -4.474 -0.797 0.294"]}, "notes_on_the_results": {"doubts": ["The highest point of the climb is held point 1, and no saddle, so the barrier is only a rough one."]}, "run_times": ["search by a learned potential (OrbMol-v2) plus a model of solvation (26 atoms): 729 s on 32 vCPUs (AMD EPYC).", "convergence of saddles, with the descents to their ends, by B3LYP-D4 in C-PCM water, in PySCF, 14 runs (26 atoms): 600 to 1,663 s each on 16 vCPUs (AMD EPYC, Intel Xeon).", "relaxation of the lowest candidates by B3LYP-D4 in C-PCM water, in PySCF, 7 runs (26 atoms): 58 to 809 s each on 16 vCPUs (AMD EPYC, Intel Xeon).", "search by a learned potential (OrbMol-v2) plus a model of solvation, 5 runs (13 to 26 atoms): 159 to 2,966 s each on 16 vCPUs (AMD EPYC).", "vibrations by B3LYP-D4 in C-PCM water, in PySCF, 13 runs (26 atoms): 714 to 996 s each on 32 vCPUs (AMD EPYC, Intel Xeon).", "def2-TZVPD single points in PySCF, in four functionals in SMD water, and in ωB97M-V also in C-PCM and a vacuum, 18 runs (26 atoms): 656 to 1,326 s each on 8 vCPUs (AMD EPYC, Intel Xeon).", "relaxation of the lowest candidates by B3LYP-D4 in C-PCM water, in PySCF (13 atoms): 449 s on 8 vCPUs (AMD EPYC).", "vibrations by B3LYP-D4 in C-PCM water, in PySCF (13 atoms): 232 s on 16 vCPUs (AMD EPYC).", "relaxation of the lowest candidates by B3LYP-D4 in C-PCM water, in PySCF, 5 runs (2 to 13 atoms): 12 to 132 s each on 4 vCPUs (AMD EPYC).", "vibrations by B3LYP-D4 in C-PCM water, in PySCF, 5 runs (2 to 13 atoms): 7 to 180 s each on 4 vCPUs (AMD EPYC, Intel Xeon).", "def2-TZVPD single points in PySCF, in four functionals in SMD water, and in ωB97M-V also in C-PCM and a vacuum, 6 runs (2 to 13 atoms): 11 to 359 s each on 4 vCPUs (AMD EPYC).", "search by a learned potential (OrbMol-v2) plus a model of solvation, 3 runs (2 to 8 atoms): 11 to 170 s each on 4 vCPUs (AMD EPYC)."]}